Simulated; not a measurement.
{"formula": "Ba5Mo2N7", "space_group": "P-1", "property": "surface energy and band edges", "of": {"face": "(0 0 1)", "termination": "MoN, with BaN at 0.38 Å beneath it as cut"}, "method": {"name": "r²SCAN on a slab, with HSE06 for the band edges that are marked so", "program": "dft", "known_error": "In our tests on ten faces, ionisation energies were on average 0.4 eV off in HSE06 and 0.8 in r²SCAN, and up to 1.1 and 1.7 too low (MgO), and seven faces' affinities 0.3 and 0.4 eV off on average, and up to 0.9 and 1.2; the surface energy is untested."}, "notes": ["The band edges given are the crystal's own.", "The surface stress is rough: in our test on one face of a metal, it went from 0.8 to 1.9 N/m with the mesh and the thickness.", "The cut breaks 12.3 Ba–N (2.73 to 3.00 Å) and 3.1 Mo–N (2.03 Å) bonds per nm², besides 3.1 Ba–N (3.58 Å) contacts, for the two new faces together.", "The slab is bare and stoichiometric. A learned potential (PET-OMat) chose its cut and starting positions, from which r²SCAN relaxed it, with its middle held. A reconstruction may have been missed."], "caution": "Some of these results are doubtful; see the notes after them.", "values": {"surface_energy_J_per_m2": 1.03, "ionisation_energy_eV": 3.24, "electron_affinity_eV": 2.17, "ionisation_energy_hse06_eV": 3.58, "electron_affinity_hse06_eV": 1.9, "work_function_eV": 3.04, "gap_at_face_eV": 0.0, "tensile_surface_stress_averaged_over_directions_N_per_m": -0.2, "outer_atoms_move_out_from_slab_middle_A": {"N": -0.18, "Mo": -0.2}}, "structure": {"cell": {"a": 6.769, "b": 9.646, "c": 9.748, "alpha": 65.06, "beta": 82.56, "gamma": 90.28}, "sites": [["Ba", "2i", 0.0997, 0.2116, 0.4171], ["Ba", "2i", 0.2039, 0.4124, 0.6526], ["Ba", "2i", 0.2303, 0.0094, 0.0683], ["Ba", "2i", 0.361, 0.5855, 0.1693], ["Ba", "2i", 0.3867, 0.8399, 0.7361], ["Mo", "2i", 0.0767, 0.3633, 0.0232], ["Mo", "2i", 0.3815, 0.7848, 0.4073], ["N", "2i", 0.0524, 0.557, 0.832], ["N", "2i", 0.0785, 0.7936, 0.9755], ["N", "2i", 0.1649, 0.67, 0.3975], ["N", "2i", 0.272, 0.9429, 0.4496], ["N", "2i", 0.3289, 0.3075, 0.066], ["N", "2i", 0.4515, 0.1403, 0.7818], ["N", "2i", 0.4793, 0.3368, 0.4349]], "relaxed_in": "r²SCAN", "starting_structure": "a guess, made by putting other elements into another crystal's structure, and relaxing or resizing it with learned potentials", "slab": {"atoms": 84, "thickness_A": 26.2, "surface_cell": {"a": 6.77, "b": 9.65, "gamma": 90.3}}}, "ground_state": {"method": "r²SCAN", "program": "dft", "energy_above_hull_meV_per_atom": 0, "magnetic_order": "none"}, "notes_on_the_results": {"notes": ["The face has states of its own at the Fermi level. Moments or a larger reconstruction could open a gap and lower the energy.", "HSE06 was run on a mesh that is coarse for a slab with no gap, so its band edges are less sure.", "Another cut of this face, which the learned potential puts about as low or lower, wasn't calculated to the end or failed a check.", "The remaining notes are on the crystal's structure and ground state.", "At its size, the gap in r²SCAN is typically 20 to 40% too narrow, by our tests, and can be under half the real one."]}, "run_times": {"this_property": ["The learned potential PET-OMat, first guess at the structure, which DFT may not use (28 atoms): 15 s on 4 vCPUs (Intel Xeon).", "The learned potential PET-OMat, screening and relaxations of candidate slabs, 4 runs: from 2.4 min (at most 128 atoms, 1 face) to 11 min (at most 128 atoms, 14 faces) on 16 vCPUs (AMD EPYC), summing to 23 min.", "r²SCAN relaxation in a fixed cell, 7 runs (cell with vacuum): from 24 s (56 atoms, 6 k-points, 7 steps) to 2.2 min (84 atoms, 12 k-points, 6 steps) on 16 vCPUs, summing to 10 min.", "r²SCAN single point, 15 runs: from 14 s (28 atoms, 3×3×3 k-mesh) to 13 min (84 atoms, 48 k-points, cell with vacuum) on 16 vCPUs, summing to 29 min.", "r²SCAN single point with band energies, 4 runs: from 15 s (28 atoms, 36 k-points, bands at 1 k-point) to 1.8 min (84 atoms, 9 k-points, bands at 14 k-points, cell with vacuum) on 16 vCPUs (Intel Xeon), summing to 3.8 min.", "HSE06 single point with band energies (28 atoms, 24 k-points, bands at 1 k-point): 38 s on 32 vCPUs (Intel Xeon).", "HSE06 single point, 3 runs (56 atoms, cell with vacuum): from 3.3 min (4 k-points) to 7.7 min (9 k-points) on 16 vCPUs (Intel Xeon), summing to 15 min.", "Together these used 22 vCPU-hours.", "These runs were for 4 cuts of its faces together."]}}